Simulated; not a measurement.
{"formula": "Sr2ZnWO6", "space_group": "P2_1/c", "property": "point defect", "of": {"defect": "Zn vacancy"}, "method": {"name": "r²SCAN supercell at one k-point, searched from several starting structures in PBEsol, corrected for its size, and set against HSE06's band edges", "program": "VASP 6.6.1, with our DFT code for the band edges and the permittivity, and pydefect 0.10.1 for the correction"}, "notes": ["Charges from +4 to −2 were calculated, in a supercell of 80 atoms whose images lie 11.2 Å apart. There, at one mean-value k-point, away from Γ, VASP relaxed 46 defect structures with PBEsol, and then, with r²SCAN, the best at each charge that the defect held. A relaxation stops, often at its first step in the second functional, once it is predicted to gain under 4 meV more in the first or 8 meV in the second, and that gain is counted. One that runs out of steps may have up to 50 meV left. The size correction (after Kumagai and Oba) uses a static permittivity of 25 to 32 by axis.", "Only the nearest neighbours are listed, so longer bonds may be left out. In such a compound of W, HSE06's gap may be too wide as well as too narrow, and the levels' depths err with it. The edges' error also passes into the formation energies of charged states, and of those with a shallow or localised carrier.", "The remaining notes are on the crystal's structure and ground state.", "In a wide-gap oxide of Ti, V, Nb, Ta, Mo or W, the gap in r²SCAN is typically 0 to 15% below the measured edge of absorption, by our tests.", "With spin–orbit coupling a gap in r²SCAN is usually too narrow, so it needn't be nearer the real one than the gap without."], "caution": "Some of these results are doubtful; see the notes after them.", "values": {"host_band_gap_eV": 4.58, "stable_charges": null, "transition_levels": [{"charges": "+4/+2", "above_valence_band_eV": null, "below_conduction_band_eV": null}, {"charges": "+2/+1", "above_valence_band_eV": null, "below_conduction_band_eV": null}, {"charges": "+1/0", "above_valence_band_eV": null, "below_conduction_band_eV": null}, {"charges": "0/-2", "above_valence_band_eV": null, "below_conduction_band_eV": null}], "formation_energy_with_fermi_level_at_valence_band_top_eV": {"+4": null, "+3": null, "+2": null, "+1": 2.5, "0": null, "-2": 5.93}, "formation_energy_with_fermi_level_in_mid_gap_eV": 1.35, "growth_for_these_energies": {"favours_the_defect": "most", "chemical_potentials_from_elements_at_0_K_eV": {"Zn": -2.22}, "in_equilibrium_with": ["O₂ gas at 1000 K and 1 bar", "solid Sr₂WO₅ from our own calculations"]}, "opposite_growth": {"chemical_potentials_from_elements_at_0_K_eV": {"Zn": 0.0}, "in_equilibrium_with": ["elemental Zn"], "adds_to_formation_energy_eV": 2.22}, "unpaired_electrons": {"+4": 0, "+2": 0, "+1": 1, "0": 0, "-2": 0}}, "structure": {"cell": {"a": 5.627, "b": 5.607, "c": 9.713, "beta": 125.35}, "sites": [["Sr", "4e", 0.2524, 0.017, 0.7495], ["Zn", "2a", 0, 0, 0], ["W", "2d", 0.5, 0, 0.5], ["O", "4e", 0.2077, 0.0063, 0.2609], ["O", "4e", 0.2666, 0.7173, 0.0273], ["O", "4e", 0.3125, 0.2373, 0.0279]], "relaxed_in": "r²SCAN", "starting_structure": "a measured one from the Crystallography Open Database"}, "ground_state": {"method": "r²SCAN", "program": "our DFT code", "energy_above_hull_meV_per_atom": 0, "magnetic_order": "none"}, "notes_on_the_results": {"notes": ["The perfect crystal gains by a distortion that a defect or a carrier set off in another calculation, so it is probably unstable at 0 K, and these numbers are for the undistorted form.", "Aligned by the mean electrostatic potential, HSE06's valence-band top lies 0.88 eV below r²SCAN's, and its conduction-band bottom 0.37 eV above r²SCAN's, whose gap is 3.32 eV with the supercell's settings. These values leave out spin–orbit coupling, which narrows the ground state's gap by 0.10 eV. Unless it is said below, a deep level stays put while those edges move, so its depth changes by that edge's shift.", "At a charge of −2, its 6 nearest O (at first 2.09 Å away) move about 0.1 Å outwards. At a charge of +1, with one unpaired electron and 88% of the atoms' spin on two O, one O atom nearby moves 1.5 Å, and then has 1 O at 1.35 Å. At a charge of +2, one O atom nearby moves 1.9 Å, and then has 2 O at 1.47 Å. At a charge of +4, one O atom nearby moves 2.0 Å, into the empty site, and then has 2 O at 1.44 Å, while one other O atom moves 1.5 Å, and 4 atoms have between them formed 3 O–O bonds of 1.44 Å.", "At a charge of 0 it or the atoms near it can rearrange, but the best such structure that was found misses being stable by 0.59 eV where it comes nearest: one O atom nearby moves 1.1 Å, and then has 1 O at 1.49 Å.", "At a charge of +4 and +3 at least one starting structure didn't settle, or rearranged the whole cell, and is left out. At a charge of 0 or above, the vacancy's holes can bond the anions around it in many ways. So further starting structures brought those anions together, or moved one towards the empty site. The most promising new structures, if any, were also relaxed in r²SCAN, and count where it finds them clearly lower. A still lower one isn't ruled out.", "Where this defect's charge is +4, +3, +2 or +1, an atom has left its site, or a carrier lies some way off, so the defect has no clear centre. The size correction's point charge is then put at whichever of several places, among the defect's parts, makes the correction largest. One point charge describes so extended a defect only roughly, so those energies and their levels are less sure.", "The closed shell at a charge of 0 came out unstable beside a stable open one, from whose structure it wasn't started. So a lower form or spin of it may have been missed, and its energy and levels aren't settled.", "These numbers aren't settled, and are only for information. The charges that came out stable are +4, +2, +1 and −2. With the Fermi level at the valence-band top, the formation energy came out at 4.23 eV at a charge of 0. Counted from the valence-band top, the runs put the level (+1/−2) at 1.14 eV.", "With the Fermi level at the valence-band top, the formation energy is 5.01 eV at a charge of −1. By these runs that charge is never stable.", "O₂ is taken as no richer than at 1000 K and 1 bar, and all else is at 0 K. With the Fermi level near enough to the valence-band top, or less than 1.62 eV below the conduction-band bottom, its energy may be below zero, and if so it would form until it had pushed the Fermi level back.", "At one or more charges, the potentials at the distant atoms, on which the correction for the supercell's size is aligned, disagree among themselves. So that correction is unusually uncertain there, and the values that it's likeliest to spoil aren't given."], "on_the_method": {"known_error": "This sort of defect wasn't checked systematically, but donors' levels deeper than 0.1 eV were 0.4 eV from measured ones on average, and anion vacancies' 0.6 eV; formation energies were 0.5 eV off for Schottky and Frenkel pairs, nearly all in halides, and a like calculation of neutral oxygen vacancies was 0.8 eV off."}}, "run_times": {"this_property": ["Our DFT code, r²SCAN single point (20 atoms, 36 k-points): 8 s on 4 vCPUs (AMD EPYC 9R45).", "Our DFT code, HSE06 single point with band energies (20 atoms, 24 k-points, bands at 6 k-points): 1.9 min on 16 vCPUs (AMD EPYC).", "Our DFT code, r²SCAN single point with band energies (20 atoms, 80 k-points, bands at 4 k-points): 14 s on 4 vCPUs (AMD EPYC).", "Our DFT code, r²SCAN DFPT Γ-point phonons, permittivity and Born charges with their ground state (20 atoms, 36 k-points, further k-points of its own for the field's response): 29 s on 16 vCPUs (AMD EPYC).", "pydefect, finite-size charge corrections, 48 runs: 2 to 4 s each on 4 vCPUs, summing to 1.9 min.", "Its runs, timed or not, include those on the perfect crystal, and any on an element, but not those behind its hull of competing phases."]}}